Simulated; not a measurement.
{"reaction": "[La(NCO)3]2 → 2 La(NCO)3", "what": "Splitting the dimer of tris(isocyanato)lanthanum, in the gas", "ligands": {"NCO": "isocyanato"}, "about": "Each species is calculated as one uncharged molecule in vacuum, in its lowest form found, whatever its form in a real solid, liquid or vapour. Molecules are chosen to fill series, and some have never been made.", "series": ["Splitting the dimer of M(NCO)3, in the gas", "Splitting the dimer of LaZ3, in the gas"], "method": {"program": "The DFT code, in Gaussian basis sets, with all electrons and scalar relativity (X2C).", "structures": "Shapes, conformers and spins were searched with the learned potential OrbMol-v2. The lowest few of each spin were then relaxed in PBE0-D3(BJ), which also gave the harmonic vibrations. That used x2c-TZVPPall on C and H, and the energies' basis on other atoms.", "energies": "Single points on those structures, each with a search for lower electronic states, in x2c-TZVPPall (quadruple zeta from K on) with added diffuse functions, and with no counterpoise correction. Open shells are unrestricted, and so is a singlet where that lowers it. Each species has the spin that is lowest in ωB97M-V, which is the main method. ωB97M(2) is a double hybrid.", "CCSD(T)": "On restricted Hartree–Fock orbitals, in x2c-TZVPPall, plus MP2's change on going to x2c-QZVPPall with added diffuse functions. Hf to Hg instead have cc-pwCVTZ-PP and cc-pwCVQZ-PP, with core potentials. The valence is correlated, with any shells just under it, and the rest is frozen. It isn't extrapolated to a complete basis.", "thermal_terms": "An ideal gas at 1 bar, of rigid rotors with PBE0-D3(BJ)'s unscaled harmonic vibrations. The entropy of modes under about 100 cm⁻¹ is damped by Grimme's formula. Only one conformer counts, so entropies and free energies of floppy molecules are rough. All the methods share these terms, and the spin–orbit shift.", "charges_and_bond_orders": "Intrinsic charges and spin populations come from the DFT code's own form of intrinsic atomic orbitals, and bond orders are Wiberg–Mayer indices in similar orbitals.", "spin_orbit_coupling": "Its shift is that of self-consistent two-component PBE0, in a triple-zeta basis with spin–orbit core potentials on heavy atoms. A light degenerate radical has its first-order lowering instead, and a free F, Cl or Br atom has its hydride's shift plus that lowering (an atom's from the DFT code's built-in PBE atom)."}, "check_against_measurements": "This reaction counts as unchecked, as the check had too few cases like it. On 20 measured enthalpies of splitting dimers (halides of Li, Na, K, Al, Ga, In, Sn and Fe, and Al2Me6), ωB97M-V is off by a mean of 5 kJ/mol (3.1%), and passes the marks that were set beforehand.", "check_of_the_search": "Of 139 random reactions that were searched again, with 2.5 times the effort and other random starts, 0 of 263 species and 2 of 32 saddles came out over 4 kJ/mol lower. The largest fall in a barrier was 41 kJ/mol (13%). The reaction enthalpies moved by a mean of 0.1 kJ/mol (0.04%). That leaves out 1 whose repeat hadn't ended.", "doubts": ["Some of these results are doubtful; see the notes after them."], "products_less_reactants": {"enthalpy_at_298_K_kJ_per_mol": {"ωB97M-V": 292.1, "PBE0-D3(BJ)": 249.1, "r²SCAN-D4": 254.4, "ωB97M(2)": 301.2, "CCSD(T)": 318.8}, "agreement": "The 5 values agree on its sign. They span 70 kJ/mol, or 24% of ωB97M-V's.", "its_parts_kJ_per_mol": {"ωB97M-V electronic energy": 296.2, "spin–orbit shift": -0.6, "PBE0-D3(BJ) zero-point energy": -6.5, "heating to 298 K": 3.0}, "PBE0-D3(BJ)_entropy_at_298_K_J_per_mol_K": 245, "ωB97M-V_Gibbs_energy_at_1_bar_kJ_per_mol": {"298 K": 219, "500 K": 173, "700 K": 129}, "D3(BJ)_dispersion's_part_of_PBE0's_value_kJ_per_mol": 38.0}, "ceilings_on_the_rate": {"method": "A rough ceiling, as no path was searched: the equilibrium constant, times the rate at which the two products would rejoin if every collision of hard spheres 5 Å across did so, and at most kT/h. A barrier to rejoining, a change of spin or the need to line up makes the real rate lower, perhaps by powers of ten. It's the forward rate alone, in the high-pressure limit, so a small molecule at a reactor's pressure can be far slower, and a surface far faster. The rates aren't checked against measurements, and an error of 10 kJ/mol changes one 8-fold at 300 °C. The methods share their entropies, whose error can be tenfold too, and isn't in the spread.", "200 °C": {"log10_of_the_rate_per_s": {"ωB97M-V": -10.5, "PBE0-D3(BJ)": -5.8, "r²SCAN-D4": -6.4, "ωB97M(2)": -11.5, "CCSD(T)": -13.5}, "spread_across_methods_in_powers_of_ten": 7.7, "in_ωB97M-V": {"set_by": "the products' parting", "ΔH_kJ_per_mol": 290, "log10_of_the_prefactor_of_exp(−ΔH/RT)_per_s": 21.4}}, "300 °C": {"log10_of_the_rate_per_s": {"ωB97M-V": -5.1, "PBE0-D3(BJ)": -1.2, "r²SCAN-D4": -1.7, "ωB97M(2)": -6.0, "CCSD(T)": -7.6}, "spread_across_methods_in_powers_of_ten": 6.4, "in_ωB97M-V": {"set_by": "the products' parting", "ΔH_kJ_per_mol": 288, "log10_of_the_prefactor_of_exp(−ΔH/RT)_per_s": 21.1}}, "400 °C": {"log10_of_the_rate_per_s": {"ωB97M-V": -1.3, "PBE0-D3(BJ)": 2.0, "r²SCAN-D4": 1.6, "ωB97M(2)": -2.1, "CCSD(T)": -3.4}, "spread_across_methods_in_powers_of_ten": 5.4, "in_ωB97M-V": {"set_by": "the products' parting", "ΔH_kJ_per_mol": 286, "log10_of_the_prefactor_of_exp(−ΔH/RT)_per_s": 20.9}}}, "species": [{"species": "[La(NCO)3]2", "name": "tris(isocyanato)lanthanum dimer", "formula": "C6La2N6O6", "spin": "singlet", "starts_relaxed": {"by the learned potential": 88, "by DFT, until clearly higher": 3}, "in_PBE0-D3(BJ)": {"bonds_to_the_centre": [{"ligand": "NCO", "count": 4, "distances_Å": {"La–N": 2.446}, "bond_order": 0.52, "relaxed_force_constant_N_per_m": 90, "ligand's_intrinsic_charge_e": -0.49}, {"ligand": "NCO", "count": 2, "distances_Å": {"La–N": 2.263}, "bond_order": 0.86, "relaxed_force_constant_N_per_m": 199, "ligand's_intrinsic_charge_e": -0.45}], "angles_degrees": {"N–La–N": [81, 118]}, "distance_between_the_centres_Å": 4.723, "bond_order_between_the_centres": 0.0, "centre's_charge_e": {"intrinsic": 1.42, "Bader": 2.28}, "dipole_moment_D": 0.01, "highest_filled_level_eV": -8.47, "orbital_gap_eV": 6.51, "zero_point_energy_kJ_per_mol": 206.5, "entropy_at_298_K_J_per_mol_K": 689, "strongest_harmonic_infrared_bands_[cm⁻¹,km/mol]": [[317, 552], [356, 148], [1423, 253], [2302, 7627], [2358, 602]], "atoms_Å": "La 0.000 0.000 0.000; O -3.201 -1.354 2.515; C -2.438 -0.490 2.150; N -1.669 0.316 1.760; O -3.480 -2.489 -0.303; C -2.729 -1.664 -0.768; N -1.963 -0.865 -1.178; O 2.066 3.776 -1.720; C 1.556 2.820 -1.284; N 1.032 1.834 -0.834; La -2.473 -3.642 1.713; O 0.725 -2.288 -0.804; C -0.035 -3.153 -0.437; N -0.802 -3.961 -0.046; O 1.006 -1.153 2.015; C 0.256 -1.980 2.480; N -0.508 -2.780 2.891; O -4.538 -7.416 3.434; C -4.029 -6.460 2.996; N -3.506 -5.475 2.545"}}, {"species": "La(NCO)3", "name": "tris(isocyanato)lanthanum", "formula": "C3LaN3O3", "spin": "singlet", "starts_relaxed": {"by the learned potential": 32, "by DFT, until clearly higher": 1}, "in_PBE0-D3(BJ)": {"bonds_to_the_centre": [{"ligand": "NCO", "count": 3, "distances_Å": {"La–N": 2.271}, "bond_order": 0.83, "relaxed_force_constant_N_per_m": 187, "ligand's_intrinsic_charge_e": -0.47}], "angles_degrees": {"N–La–N": [115]}, "centre's_charge_e": {"intrinsic": 1.42, "Bader": 2.23}, "dipole_moment_D": 4.69, "highest_filled_level_eV": -8.4, "orbital_gap_eV": 5.95, "zero_point_energy_kJ_per_mol": 100.0, "entropy_at_298_K_J_per_mol_K": 467, "strongest_harmonic_infrared_bands_[cm⁻¹,km/mol]": [[320, 494], [663, 150], [1418, 263], [2298, 5847], [2340, 282]], "atoms_Å": "La 0.000 0.000 0.000; O -1.338 0.725 -4.384; C -1.036 0.558 -3.267; N -0.731 0.389 -2.115; O 3.692 2.509 1.267; C 2.739 1.900 0.973; N 1.754 1.275 0.675; O 0.311 -4.487 1.140; C 0.203 -3.353 0.880; N 0.087 -2.184 0.616"}}], "notes_on_the_results": {"doubts": ["ωB97M-V's reaction energy is 27 kJ/mol below CCSD(T)'s 323 (both electronic), so the main value is unsure."], "remarks": ["No ligand's usual donor atom bridges the dimer, which other contacts hold together."]}, "run_times": ["search over shapes, conformers and spins, with the learned potential OrbMol-v2, 2 runs (10 to 20 atoms): 56 to 389 s each on 4 vCPUs (AMD EPYC).", "PBE0-D3(BJ) relaxations and vibrations, in the DFT code (20 atoms): 2,918 s on 16 vCPUs (AMD EPYC).", "single points in four functionals, with PBE0's charges and bond orders, in the DFT code (20 atoms): 314 s on 16 vCPUs (AMD EPYC).", "PBE0-D3(BJ) relaxations and vibrations, in the DFT code (10 atoms): 339 s on 8 vCPUs (AMD EPYC).", "single points in four functionals, with PBE0's charges and bond orders, in the DFT code (10 atoms): 138 s on 8 vCPUs (AMD EPYC).", "PBE0 single points without and with spin–orbit coupling, in the DFT code (20 atoms): 49 s on 16 vCPUs (AMD EPYC).", "CCSD(T) in a triple-zeta basis, and MP2 in a quadruple-zeta one, in the DFT code (20 atoms): 101 s on one H200.", "PBE0 single points without and with spin–orbit coupling, in the DFT code (10 atoms): 16 s on 4 vCPUs (AMD EPYC).", "CCSD(T) in a triple-zeta basis, and MP2 in a quadruple-zeta one, in the DFT code (10 atoms): 332 s on 16 vCPUs (AMD EPYC)."]}